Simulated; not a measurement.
{"formula": "Y5Ni2Au2", "space_group": "Cmce", "property": "Mössbauer parameters", "of": {"nucleus": "197Au"}, "method": {"name": "r²SCAN", "program": "dft", "known_error": "Those of linear gold(I) were 11 to 38% too small, and those of square-planar gold(III) up to 1.9 mm/s off, most of all where the measured one is near zero."}, "notes": ["Spin–orbit coupling is left out, which can move the gradients at and beside Au. In our tests it moved some heavy elements' by next to nothing, and Bi's in Bi₂Se₃ by over half.", "The line was fitted to shifts from −1.47 to +2.45 mm/s, so one outside that range may be further off."], "values": {"sites": {"Au": {"isomer_shift_mm_per_s": null, "quadrupole_splitting_mm_per_s": -2.87, "Vzz_1e21_V_per_m2": -26.8, "asymmetry": 0.25, "Vzz_axis": "along a (towards a neighbouring Y)"}}}, "structure": {"cell": {"a": 15.656, "b": 7.249, "c": 7.371}, "sites": [["Y", "4a", 0, 0, 0], ["Y", "16g", 0.1333, 0.1765, 0.3238], ["Ni", "8f", 0, 0.1107, 0.612], ["Au", "8d", 0.2099, 0, 0]], "relaxed_in": "r²SCAN", "starting_structure": "a calculated one from the Alexandria database"}, "ground_state": {"method": "r²SCAN", "program": "dft", "energy_above_hull_meV_per_atom": 58, "magnetic_order": "none"}, "notes_on_the_results": {"notes": ["The parameters are for atoms at rest. Velocities are for the γ ray of 77.3 keV. The splitting has the sign of eQVzz, for the ground level's tabulated quadrupole moment Q of +547 mb (Stone, IAEA, INDC(NDS)-0833, 2021).", "At Au the isomer shift comes out as +7.44 mm/s.", "By Löwdin's projections in the DFT code, Au's d orbitals hold 9.57 electrons, and dxy + dx²−y² − (dxz + dyz)/2 − dz² is +0.01, with z along the axis of Vzz. These counts move charge from anions to cations, so they compare only between sites with like neighbours, and to about 0.03 electron. A positive imbalance makes Vzz more positive, but uneven p orbitals, which aren't counted, often outweigh it.", "The isomer shift is against a source in Pt, from the density at the nucleus by a straight line that is fitted to the measured shifts of 12 sites. It misses those by nearly a fifth of their range, so the shift isn't given as a value."]}, "run_times": {"this_property": ["r²SCAN single point with electric field gradients (18 atoms, 480 k-points): 85 s on 4 vCPUs (Intel Xeon).", "r²SCAN single point with electric field gradients on a coarser k-mesh as a check (18 atoms, 240 k-points): 39 s on 4 vCPUs (AMD EPYC).", "r²SCAN single point (18 atoms, 240 k-points): 24 s on 16 vCPUs (Intel Xeon).", "Together these used 15 vCPU-minutes."]}}